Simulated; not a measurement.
{"formula": "EuIrSi3", "space_group": "I4mm", "property": "magnetic moments under pressure", "method": {"name": "r²SCAN, from cells of slightly less and more volume with the shape and atoms relaxed, at 0 K", "program": "dft", "known_error": "In our tests of r²SCAN on three strongly magnetic metals, the net moment's fall with pressure was within 12% of the measured one in two of them, but three times too small in YFe₂, and in 29 crystals whose d ln m/d ln V was 1 or more, another meta-GGA found no magnetic order in half, and typically differed by a factor of two in the rest."}, "notes": ["The values leave out spin–orbit coupling.", "The remaining notes are on the crystal's structure and ground state.", "r²SCAN puts Eu's filled 4f levels too high, which narrows the gap of a compound of divalent Eu or closes it, and its volume can be 5% too small. It also binds trivalent Eu too weakly, by about 0.6 eV for each Eu atom beyond its usual error, in our test against measurement.", "r²SCAN can choose the wrong magnetic order in a metal."], "structure": {"cell": {"a": 4.224, "c": 9.862}, "sites": [["Eu", "2a", 0, 0, 0], ["Ir", "2a", 0, 0, 0.3468], ["Si", "2a", 0, 0, 0.586], ["Si", "4b", 0, 0.5, 0.2379]], "relaxed_in": "r²SCAN", "starting_structure": "a calculated one from the Materials Project"}, "values": {"log_moment_slope_with_log_volume": 0.01, "hydrostatic_bulk_modulus_GPa": 121}, "ground_state": {"method": "r²SCAN", "program": "dft", "energy_above_hull_meV_per_atom": 0, "magnetic_order": "antiferromagnetic"}, "notes_on_the_results": {"notes": ["With 2% less and more volume (steps of 0.02 in ln V), and the shape and atoms relaxed, in the same magnetic order, the pressure changes by +2.53 and −2.32 GPa, which is a bulk modulus of 121 GPa. Each 1% of volume changes a by 0.38% and c by 0.24%.", "The integral of the spin density's size, which is 1.40 μB per atom, changes by −0.03% when squeezed and by +0.03% when stretched, so d ln m/d ln V is 0.01.", "The remaining notes are on the crystal's structure and ground state.", "Spin–orbit coupling takes the ground state's density of states at the Fermi level from 0.45 to 0.57 per eV per atom."]}, "run_times": {"this_property": ["r²SCAN relaxation in a fixed cell, 5 runs (10 atoms, 486 k-points, spin-polarised): from 14 s (1 step) to 32 s (2 steps) on 16 vCPUs (AMD EPYC), summing to 1.9 min."]}}